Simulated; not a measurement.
{"formula": "LaFe2Si2", "space_group": "I4/mmm", "property": "surface energy and work function", "of": {"face": "(1 0 1)", "termination": "Si, with Fe at 0.45 Å beneath it as cut"}, "method": {"name": "r²SCAN on a slab", "program": "dft", "known_error": "In our r²SCAN tests on four faces of Fe and Ni, work functions were 0.25 to 1.0 eV too low, and Fe's mean surface energy matched measurement; other magnets' are untested."}, "notes": ["The slab was started in the crystal's magnetic order, and no other was tried at the face.", "The surface stress is rough: in our test on one face of a metal, it went from 0.8 to 1.9 N/m with the mesh and the thickness.", "The moments are sizes, for each element's outermost atoms, however deep those lie. Each is within a sphere whose radius is about 0.4 of its atom's shortest bond, so a change in that bond at the face changes the value by that alone.", "The slab is bare and stoichiometric. A learned potential (PET-OMat) chose its cut and starting positions, from which r²SCAN relaxed it. A reconstruction may have been missed, and no other thickness was tried.", "The remaining notes are on the crystal's structure and ground state.", "r²SCAN puts the magnetic metals Cr, Fe and Co too low in energy beside many of their compounds, so one that has been made can seem unstable, most of all where that element is among its competing phases.", "r²SCAN can give a metal moments that are too large, or that the real one lacks, and can choose the wrong order."], "caution": "The crystal's structure or ground state is in some doubt; see the notes after the results.", "structure": {"cell": {"a": 4.116, "c": 10.124}, "sites": [["La", "2a", 0, 0, 0], ["Fe", "4d", 0, 0.5, 0.25], ["Si", "4e", 0, 0, 0.3687]], "relaxed_in": "r²SCAN", "starting_structure": "a calculated one from the Materials Project", "slab": {"atoms": 30, "thickness_A": 11.4, "surface_cell": {"a": 5.82, "b": 8.29, "gamma": 111.2}}}, "values": {"surface_energy_J_per_m2": 1.62, "work_function_eV": 4.64, "tensile_surface_stress_averaged_over_directions_N_per_m": 0.1, "outer_atoms_move_out_from_slab_middle_A": {"Si": -0.03}, "moment_within_spheres_of_topmost_atoms_μB": {"Fe": 2.18}, "their_moment_within_spheres_in_the_crystal_μB": {"Fe": 2.43}}, "ground_state": {"method": "r²SCAN", "program": "dft", "energy_above_hull_meV_per_atom": 26, "magnetic_order": "antiferromagnetic"}, "notes_on_the_results": {"notes": ["The cut breaks 17.8 La–Si (3.16 to 3.24 Å), 8.9 Fe–Si (2.38 Å), 8.9 La–Fe (3.26 Å), 4.4 Fe–Fe (2.86 Å) and 4.4 Si–Si (2.66 Å) bonds per nm², for the two new faces together.", "Another cut of this face gives 1.69 J/m².", "The remaining notes are on the crystal's structure and ground state.", "In its magnetic order, a distortion strains the crystal by up to 1.6%, which is averaged out in the structure that is given."]}, "run_times": {"this_property": ["The learned potential PET-OMat, first guess at the structure, which DFT may not use (10 atoms): 9 s on 4 vCPUs (AMD EPYC).", "The learned potential PET-OMat, screening and relaxations of candidate slabs, 3 runs (at most 96 atoms): from 49 s (1 face) to 3.3 min (12 faces) on 16 vCPUs, summing to 5.1 min.", "r²SCAN relaxation in a fixed cell, 5 runs (spin-polarised, cell with vacuum): from 48 s (30 atoms, 49 k-points, 5 steps) to 4.7 min (60 atoms, 20 k-points, 10 steps) on 16 vCPUs (AMD EPYC), summing to 9.6 min.", "r²SCAN single point, 9 runs (spin-polarised): from 34 s (10 atoms, 1,300 k-points) to 3.6 min (60 atoms, 35 k-points, cell with vacuum) on 16 vCPUs, summing to 14 min.", "Together these used 7.6 vCPU-hours.", "These runs were for 5 cuts of its faces together."]}}